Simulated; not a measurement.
{"formula": "Ti8Co3Ag", "space_group": "P4/mmm", "property": "relaxed structure and formation energy", "method": {"name": "r²SCAN", "program": "dft", "known_error": "On magnetic metals in our tests, it missed measured formation enthalpies by 0.08 eV per atom and volumes by 2% on average. Its competing phases and elements may have used any of our builds. Put on one zero, their energies agreed within 0.13 meV per atom in nine of ten, but about one magnetic run in fifty ended in another state."}, "notes": ["A learned potential took the relaxation's first steps, and DFT finished it. No distortion of lower symmetry was looked for, except any that an order of spins or orbitals brings, so the crystal may be unstable against one.", "The hull is built from a list of measured and predicted phases of these elements, in the same method. Most of those were relaxed by a learned potential and then loosely by DFT, which in a few left the potential's cell as it was.", "In our tests the cohesive energies of 22 transition metals missed by 0.4 eV per atom on average, and a compound carries its elements' errors in proportion.", "The states at the Fermi level are averaged over about 0.1 eV.", "A label such as Ti1 counts that element's sites, in the structure's order.", "The formation energy is relative to ω-Ti (lower in r²SCAN than its usual form), ferromagnetic fcc Co (lower in r²SCAN than its usual form) and fcc Ag.", "Our list of phases has no other structure of this formula, so none was compared.", "r²SCAN puts the magnetic metals Cr, Fe and Co too low in energy beside many of their compounds, so one that has been made can seem unstable, most of all where that element is among its competing phases. In our tests, the formation energies of CoSb, Co₂P, Zr₂Co, HfCo₂, FeGe, FeSi and Cr₃Si lay about 0.1 to 0.2 eV per atom above measured ones, but those of Pt's alloys with Cr or Fe (CrPt₃, FePt, FePt₃ and Fe₃Pt) lay about as far below.", "r²SCAN can give a metal moments that are too large, or that the real one lacks, and can choose the wrong order."], "caution": "Some of these results are doubtful; see the notes after them.", "structure": {"cell": {"a": 2.986, "c": 20.318}, "sites": [["Ti", "2g", 0, 0, 0.1639], ["Ti", "2g", 0, 0, 0.3112], ["Ti", "2h", 0.5, 0.5, 0.0736], ["Ti", "2h", 0.5, 0.5, 0.4018], ["Co", "1a", 0, 0, 0], ["Co", "2h", 0.5, 0.5, 0.2375], ["Ag", "1b", 0, 0, 0.5]], "relaxed_in": "r²SCAN", "before_relaxation": {"source": "a guess, made by putting other elements into another crystal's structure, and relaxing or resizing it with learned potentials", "space_group": "P4/mmm", "cell": {"a": 2.986, "c": 20.341}, "sites": [["Ti", "2g", 0, 0, 0.1654], ["Ti", "2g", 0, 0, 0.3127], ["Ti", "2h", 0.5, 0.5, 0.0737], ["Ti", "2h", 0.5, 0.5, 0.403], ["Co", "1a", 0, 0, 0], ["Co", "2h", 0.5, 0.5, 0.2383], ["Ag", "1b", 0, 0, 0.5]]}}, "values": {"formation_energy_eV_per_atom": -0.206, "energy_above_hull_meV_per_atom": 9, "cohesive_energy_eV_per_atom": 4.75, "band_gap_eV": 0.0, "states_at_fermi_level_per_eV_per_atom": 0.67, "unenhanced_sommerfeld_coefficient_mJ_per_K2_per_mol_of_atoms": 1.58, "density_g_per_cm3": 6.12, "volume_Å3_per_atom": 15.09, "magnetic_order": "ferromagnetic", "kind_of_order_is_decided_in_this_method": false, "net_moment_μB_per_formula_unit": 1.62, "dimensions_of_bonding": 3, "is_polar": false, "nearest_neighbours_Å": {"Ti–Co": 2.59, "Ti–Ti": 2.8, "Ti–Ag": 2.9}, "neighbours": {"Ti1, Ti2 and Ti3": "4 Co at 2.59 Å and 9 Ti at 2.80 to 2.99 Å", "Ti4": "8 Ti (4 at 2.80 and 4 at 2.99 Å) and 4 Ag at 2.90 Å", "Co1 and Co2": "8 Ti at 2.59 Å and 4 Co at 2.99 Å", "Ag": "8 Ti at 2.90 Å and 4 Ag at 2.99 Å [cuboctahedron]"}, "lowest_mixture_of_other_formulas": [{"formula": "TiCo", "space_group": "Pm-3m", "share_of_atoms": 0.5, "formation_energy_eV_per_atom": -0.408, "structure_is_from": "the Materials Project"}, {"formula": "Ti2Ag", "space_group": "I4/mmm", "share_of_atoms": 0.25, "formation_energy_eV_per_atom": -0.043, "structure_is_from": "the Materials Project"}, {"formula": "Ti", "share_of_atoms": 0.25}], "energy_above_that_mixture_meV_per_atom": 9}, "notes_on_the_results": {"notes": ["Another state ties with parallel spins, which are shown by convention.", "The relaxed crystal is itself among the listed phases, one built by analogy with a form of Zr₈Pd₃Ag.", "The magnetic order is undecided, since the lowest states are too close to rank with confidence."]}, "run_times": {"relaxation_and_ground_state": ["The learned potential PET-OMat, first guess at the structure, which DFT may not use (12 atoms): 12 s on 4 vCPUs (AMD EPYC).", "r²SCAN single point, 8 runs (12 atoms): from 10 s to 19 s (both of those: 196 k-points, spin-polarised, light settings) on 4 vCPUs (AMD EPYC), summing to 2.0 min.", "r²SCAN single point, 11 runs (spin-polarised): from 18 s (24 atoms, 144 k-points, light settings) to 77 s (48 atoms, 72 k-points, light settings) on 16 vCPUs (AMD EPYC), summing to 5.9 min.", "r²SCAN relaxation, 3 runs (spin-polarised): from 20 s (12 atoms, 242 k-points, 5 steps) to 63 s (24 atoms, 100 k-points, 5 steps) on 16 vCPUs (AMD EPYC), summing to 2.1 min.", "r²SCAN single point with band energies (12 atoms, 576 k-points, bands at 147 k-points, spin-polarised): 27 s on 16 vCPUs (AMD EPYC).", "Together these used 2.4 vCPU-hours."]}}